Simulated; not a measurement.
{"series": "A film of a wurtzite-type crystal (0001), 8 cation planes thick, at the polar bulk's lattice, between Pt(111) electrodes", "what_changes": "the film", "about": "These values are gathered from the members' own records, and the series may have further members that aren't given here. A pair of members is compared in the methods that have both. The methods disagree on it if two put it in opposite orders, each by more than any stated margin, and it's otherwise too close to tell if one is within that margin. Signs are counted likewise. A percentage is null where the mean size is within the margin. Agreement between methods doesn't show that they're right.", "quantities": [{"quantity": "the electron barrier at the top electrode, with the polarisation pointing towards it, with HSE06's band edges, in eV", "methods_and_checks": ["Each is a shorted, periodic stack at 0 K, relaxed in r²SCAN+rVV10 in VASP from one domain, with interfaces that the learned potential PET-MAD proposed. The other methods are single points on that structure. The electrodes are strained onto the film, by amounts and in cells that can differ between members. An alloy is one ordered arrangement. A stack with an electrode of pure Fe, Co or Ni has collinear spin, and any other has no spin, even if it's magnetic. A barrier is the distance from the Fermi level to the film's band edge, extrapolated to its outermost cations along the straight line of the electrostatic potential at its middle's atoms, whose slope is the field. In a polar (001) fluorite that line is fitted with a tail from each face, which falls to 31% a plane, so its field is the one that the middle would have without the faces' distortions. The values with HSE06's edges are r²SCAN+rVV10's, moved by HSE06's shift of the edge in the film's bulk, so for one bulk their changes are r²SCAN+rVV10's own. These ideal interfaces miss our marks against measured ones, which are rough, oxidised and full of defects. Our 52 barriers with HSE06's edges are a mean of 0.6 eV (28%) off, counting three that we couldn't calculate as wholly wrong, and their changes between electrodes 0.47 eV (94%), with 71% of signs right. In GaN the Fermi level always came out too near the valence band, by up to 1.2 eV. In our own tests, HSE06 in the whole stack differed from its edges alone by a mean of 0.15 eV, and by up to 0.7 (25%). An electrode twice as thick moved two stacks' barriers by up to 0.07 eV (3%), and Quantum ESPRESSO matched VASP's PBEsol barriers to a mean of 0.01 eV (under 1%). Faces of nearly the same energy can have very different barriers, and the search can miss a lower one. Between HfO₂, Hf₀.₅Zr₀.₅O₂ and ZrO₂ on one electrode, beyond the usual shift between those films, 30% of the barriers differed by over 0.25 eV (14% of their mean), and the worst by 2.5 eV, which can reverse the change on switching. So such a difference may come from the face that was found, and not from the film or electrode."], "members": [{"member": "AlN", "note": "Its cell has 25 Å², with an electrode strained by up to 3%. It has doubts on a distorted electrode.", "HSE06's edges on r²SCAN+rVV10's line-up": 3.56}, {"member": "Al₀.₆₇Sc₀.₃₃N", "note": "Its cell has 28 Å², with an electrode strained by up to 2%.", "HSE06's edges on r²SCAN+rVV10's line-up": 2.56}, {"member": "Al₀.₈₆B₀.₁₄N", "note": "Its cell has 56 Å², with an electrode strained by up to 4%. It has doubts on a distorted electrode.", "HSE06's edges on r²SCAN+rVV10's line-up": 3.91}, {"member": "Al₀.₈₆Sc₀.₁₄N", "note": "Its cell has 61 Å², with an electrode strained by up to 1%.", "HSE06's edges on r²SCAN+rVV10's line-up": 2.98}, {"member": "GaN", "note": "Its cell has 26 Å², with an electrode strained by up to 1%.", "HSE06's edges on r²SCAN+rVV10's line-up": 1.89}, {"member": "Ga₀.₆₇Sc₀.₃₃N", "note": "Its cell has 28 Å², with an electrode strained by up to 3%.", "HSE06's edges on r²SCAN+rVV10's line-up": 2.73}, {"member": "ZnO", "note": "Its cell has 27 Å², with an electrode strained by up to 0%. It has doubts on carriers that may spill into the film in r²SCAN+rVV10.", "HSE06's edges on r²SCAN+rVV10's line-up": 0.97}, {"member": "Zn₀.₆₇Mg₀.₃₃O", "note": "Its cell has 27 Å², with an electrode strained by up to 1%. It has doubts on a band edge that may pin a lower method.", "HSE06's edges on r²SCAN+rVV10's line-up": 1.44}]}, {"quantity": "the electron barrier at the top electrode, with the polarisation pointing towards it, in eV", "methods_and_checks": ["Each is a shorted, periodic stack at 0 K, relaxed in r²SCAN+rVV10 in VASP from one domain, with interfaces that the learned potential PET-MAD proposed. The other methods are single points on that structure. The electrodes are strained onto the film, by amounts and in cells that can differ between members. An alloy is one ordered arrangement. A stack with an electrode of pure Fe, Co or Ni has collinear spin, and any other has no spin, even if it's magnetic. A barrier is the distance from the Fermi level to the film's band edge, extrapolated to its outermost cations along the straight line of the electrostatic potential at its middle's atoms, whose slope is the field. In a polar (001) fluorite that line is fitted with a tail from each face, which falls to 31% a plane, so its field is the one that the middle would have without the faces' distortions. These ideal interfaces miss our marks against measured ones, which are rough, oxidised and full of defects. Our 52 barriers with HSE06's edges are a mean of 0.6 eV (28%) off, counting three that we couldn't calculate as wholly wrong, and their changes between electrodes 0.47 eV (94%), with 71% of signs right. In GaN the Fermi level always came out too near the valence band, by up to 1.2 eV. In our own tests, HSE06 in the whole stack differed from its edges alone by a mean of 0.15 eV, and by up to 0.7 (25%). An electrode twice as thick moved two stacks' barriers by up to 0.07 eV (3%), and Quantum ESPRESSO matched VASP's PBEsol barriers to a mean of 0.01 eV (under 1%). Faces of nearly the same energy can have very different barriers, and the search can miss a lower one. Between HfO₂, Hf₀.₅Zr₀.₅O₂ and ZrO₂ on one electrode, beyond the usual shift between those films, 30% of the barriers differed by over 0.25 eV (14% of their mean), and the worst by 2.5 eV, which can reverse the change on switching. So such a difference may come from the face that was found, and not from the film or electrode."], "members": [{"member": "AlN", "note": "Its cell has 25 Å², with an electrode strained by up to 3%. It has doubts on a distorted electrode.", "r²SCAN+rVV10": 3.47, "PBEsol": 2.95, "LDA": 3.03, "RPBE": 3.02, "TASK": 4.4}, {"member": "Al₀.₆₇Sc₀.₃₃N", "note": "Its cell has 28 Å², with an electrode strained by up to 2%.", "r²SCAN+rVV10": 2.22, "PBEsol": 1.88, "LDA": 1.83, "RPBE": 1.98, "TASK": 2.73}, {"member": "Al₀.₈₆B₀.₁₄N", "note": "Its cell has 56 Å², with an electrode strained by up to 4%. It has doubts on a distorted electrode.", "r²SCAN+rVV10": 3.79, "PBEsol": 3.29, "LDA": 3.38, "RPBE": 3.36, "TASK": 4.68}, {"member": "Al₀.₈₆Sc₀.₁₄N", "note": "Its cell has 61 Å², with an electrode strained by up to 1%.", "r²SCAN+rVV10": 2.66, "PBEsol": 2.31, "LDA": 2.25, "RPBE": 2.4, "TASK": 3.15}, {"member": "GaN", "note": "Its cell has 26 Å², with an electrode strained by up to 1%.", "r²SCAN+rVV10": 1.52, "PBEsol": 1.22, "LDA": 1.27, "RPBE": 1.29}, {"member": "Ga₀.₆₇Sc₀.₃₃N", "note": "Its cell has 28 Å², with an electrode strained by up to 3%.", "r²SCAN+rVV10": 2.4, "PBEsol": 2.08, "LDA": 2.12, "RPBE": 2.18}, {"member": "ZnO", "note": "Its cell has 27 Å², with an electrode strained by up to 0%. It has doubts on carriers that may spill into the film in r²SCAN+rVV10.", "r²SCAN+rVV10": 0.52, "PBEsol": 0.18, "LDA": 0.2, "RPBE": 0.34}, {"member": "Zn₀.₆₇Mg₀.₃₃O", "note": "Its cell has 27 Å², with an electrode strained by up to 1%. It has doubts on a band edge that may pin a lower method.", "r²SCAN+rVV10": 1.04, "PBEsol": 0.68, "LDA": 0.68, "RPBE": 0.85}], "agreement": {"margin": 0.05, "all methods": {"on_each_member's_sign": {"agree": 8, "disagree": 0}, "on_each_pair's_order": {"agree": 28, "disagree": 0}}, "PBEsol against r²SCAN+rVV10": {"on_each_member's_sign": {"agree": 8, "disagree": 0}, "on_each_pair's_order": {"agree": 28, "disagree": 0}, "mean_difference": -0.379, "mean_absolute_difference_as_percent_of_the_mean_size": 17.2, "mean_absolute_difference_in_changes_between_members_as_percent_of_their_mean_size": 6.5}, "LDA against r²SCAN+rVV10": {"on_each_member's_sign": {"agree": 8, "disagree": 0}, "on_each_pair's_order": {"agree": 28, "disagree": 0}, "mean_difference": -0.358, "mean_absolute_difference_as_percent_of_the_mean_size": 16.2, "mean_absolute_difference_in_changes_between_members_as_percent_of_their_mean_size": 5.9}, "RPBE against r²SCAN+rVV10": {"on_each_member's_sign": {"agree": 8, "disagree": 0}, "on_each_pair's_order": {"agree": 28, "disagree": 0}, "mean_difference": -0.275, "mean_absolute_difference_as_percent_of_the_mean_size": 12.5, "mean_absolute_difference_in_changes_between_members_as_percent_of_their_mean_size": 8.3}, "TASK against r²SCAN+rVV10": {"on_each_member's_sign": {"agree": 4, "disagree": 0}, "on_each_pair's_order": {"agree": 6, "disagree": 0}, "mean_difference": 0.705, "mean_absolute_difference_as_percent_of_the_mean_size": 23.2, "mean_absolute_difference_in_changes_between_members_as_percent_of_their_mean_size": 30.8}}}, {"quantity": "the electron barrier at the top electrode, with the polarisation pointing away from it, with HSE06's band edges, in eV", "methods_and_checks": ["Each is a shorted, periodic stack at 0 K, relaxed in r²SCAN+rVV10 in VASP from one domain, with interfaces that the learned potential PET-MAD proposed. The other methods are single points on that structure. The electrodes are strained onto the film, by amounts and in cells that can differ between members. An alloy is one ordered arrangement. A stack with an electrode of pure Fe, Co or Ni has collinear spin, and any other has no spin, even if it's magnetic. A barrier is the distance from the Fermi level to the film's band edge, extrapolated to its outermost cations along the straight line of the electrostatic potential at its middle's atoms, whose slope is the field. In a polar (001) fluorite that line is fitted with a tail from each face, which falls to 31% a plane, so its field is the one that the middle would have without the faces' distortions. The values with HSE06's edges are r²SCAN+rVV10's, moved by HSE06's shift of the edge in the film's bulk, so for one bulk their changes are r²SCAN+rVV10's own. These ideal interfaces miss our marks against measured ones, which are rough, oxidised and full of defects. Our 52 barriers with HSE06's edges are a mean of 0.6 eV (28%) off, counting three that we couldn't calculate as wholly wrong, and their changes between electrodes 0.47 eV (94%), with 71% of signs right. In GaN the Fermi level always came out too near the valence band, by up to 1.2 eV. In our own tests, HSE06 in the whole stack differed from its edges alone by a mean of 0.15 eV, and by up to 0.7 (25%). An electrode twice as thick moved two stacks' barriers by up to 0.07 eV (3%), and Quantum ESPRESSO matched VASP's PBEsol barriers to a mean of 0.01 eV (under 1%). Faces of nearly the same energy can have very different barriers, and the search can miss a lower one. Between HfO₂, Hf₀.₅Zr₀.₅O₂ and ZrO₂ on one electrode, beyond the usual shift between those films, 30% of the barriers differed by over 0.25 eV (14% of their mean), and the worst by 2.5 eV, which can reverse the change on switching. So such a difference may come from the face that was found, and not from the film or electrode."], "members": [{"member": "AlN", "note": "Its cell has 25 Å², with an electrode strained by up to 3%. It has doubts on a distorted electrode.", "HSE06's edges on r²SCAN+rVV10's line-up": 3.57}, {"member": "Al₀.₆₇Sc₀.₃₃N", "note": "Its cell has 28 Å², with an electrode strained by up to 2%.", "HSE06's edges on r²SCAN+rVV10's line-up": 2.21}, {"member": "Al₀.₈₆B₀.₁₄N", "note": "Its cell has 56 Å², with an electrode strained by up to 4%. It has doubts on a distorted electrode.", "HSE06's edges on r²SCAN+rVV10's line-up": 3.96}, {"member": "Al₀.₈₆Sc₀.₁₄N", "note": "Its cell has 61 Å², with an electrode strained by up to 1%.", "HSE06's edges on r²SCAN+rVV10's line-up": 2.76}, {"member": "GaN", "note": "Its cell has 26 Å², with an electrode strained by up to 1%.", "HSE06's edges on r²SCAN+rVV10's line-up": 1.78}, {"member": "Ga₀.₆₇Sc₀.₃₃N", "note": "Its cell has 28 Å², with an electrode strained by up to 3%.", "HSE06's edges on r²SCAN+rVV10's line-up": 2.46}, {"member": "ZnO", "note": "Its cell has 27 Å², with an electrode strained by up to 0%. It has doubts on carriers that may spill into the film in r²SCAN+rVV10.", "HSE06's edges on r²SCAN+rVV10's line-up": 0.33}, {"member": "Zn₀.₆₇Mg₀.₃₃O", "note": "Its cell has 27 Å², with an electrode strained by up to 1%. It has doubts on a band edge that may pin a lower method.", "HSE06's edges on r²SCAN+rVV10's line-up": 0.85}]}, {"quantity": "the electron barrier at the top electrode, with the polarisation pointing away from it, in eV", "methods_and_checks": ["Each is a shorted, periodic stack at 0 K, relaxed in r²SCAN+rVV10 in VASP from one domain, with interfaces that the learned potential PET-MAD proposed. The other methods are single points on that structure. The electrodes are strained onto the film, by amounts and in cells that can differ between members. An alloy is one ordered arrangement. A stack with an electrode of pure Fe, Co or Ni has collinear spin, and any other has no spin, even if it's magnetic. A barrier is the distance from the Fermi level to the film's band edge, extrapolated to its outermost cations along the straight line of the electrostatic potential at its middle's atoms, whose slope is the field. In a polar (001) fluorite that line is fitted with a tail from each face, which falls to 31% a plane, so its field is the one that the middle would have without the faces' distortions. These ideal interfaces miss our marks against measured ones, which are rough, oxidised and full of defects. Our 52 barriers with HSE06's edges are a mean of 0.6 eV (28%) off, counting three that we couldn't calculate as wholly wrong, and their changes between electrodes 0.47 eV (94%), with 71% of signs right. In GaN the Fermi level always came out too near the valence band, by up to 1.2 eV. In our own tests, HSE06 in the whole stack differed from its edges alone by a mean of 0.15 eV, and by up to 0.7 (25%). An electrode twice as thick moved two stacks' barriers by up to 0.07 eV (3%), and Quantum ESPRESSO matched VASP's PBEsol barriers to a mean of 0.01 eV (under 1%). Faces of nearly the same energy can have very different barriers, and the search can miss a lower one. Between HfO₂, Hf₀.₅Zr₀.₅O₂ and ZrO₂ on one electrode, beyond the usual shift between those films, 30% of the barriers differed by over 0.25 eV (14% of their mean), and the worst by 2.5 eV, which can reverse the change on switching. So such a difference may come from the face that was found, and not from the film or electrode."], "members": [{"member": "AlN", "note": "Its cell has 25 Å², with an electrode strained by up to 3%. It has doubts on a distorted electrode.", "r²SCAN+rVV10": 3.48, "PBEsol": 2.98, "LDA": 3.09, "RPBE": 3.03, "TASK": 4.39}, {"member": "Al₀.₆₇Sc₀.₃₃N", "note": "Its cell has 28 Å², with an electrode strained by up to 2%.", "r²SCAN+rVV10": 1.87, "PBEsol": 1.55, "LDA": 1.52, "RPBE": 1.66, "TASK": 2.36}, {"member": "Al₀.₈₆B₀.₁₄N", "note": "Its cell has 56 Å², with an electrode strained by up to 4%. It has doubts on a distorted electrode.", "r²SCAN+rVV10": 3.84, "PBEsol": 3.33, "LDA": 3.44, "RPBE": 3.39, "TASK": 4.72}, {"member": "Al₀.₈₆Sc₀.₁₄N", "note": "Its cell has 61 Å², with an electrode strained by up to 1%.", "r²SCAN+rVV10": 2.43, "PBEsol": 2.1, "LDA": 2.07, "RPBE": 2.19, "TASK": 2.9}, {"member": "GaN", "note": "Its cell has 26 Å², with an electrode strained by up to 1%.", "r²SCAN+rVV10": 1.41, "PBEsol": 1.14, "LDA": 1.21, "RPBE": 1.2}, {"member": "Ga₀.₆₇Sc₀.₃₃N", "note": "Its cell has 28 Å², with an electrode strained by up to 3%.", "r²SCAN+rVV10": 2.13, "PBEsol": 1.82, "LDA": 1.87, "RPBE": 1.92}, {"member": "ZnO", "note": "Its cell has 27 Å², with an electrode strained by up to 0%. It has doubts on carriers that may spill into the film in r²SCAN+rVV10.", "r²SCAN+rVV10": -0.11, "PBEsol": -0.41, "LDA": -0.38, "RPBE": -0.26}, {"member": "Zn₀.₆₇Mg₀.₃₃O", "note": "Its cell has 27 Å², with an electrode strained by up to 1%. It has doubts on a band edge that may pin a lower method.", "r²SCAN+rVV10": 0.46, "PBEsol": 0.12, "LDA": 0.14, "RPBE": 0.29}], "agreement": {"margin": 0.05, "all methods": {"on_each_member's_sign": {"agree": 8, "disagree": 0}, "on_each_pair's_order": {"agree": 28, "disagree": 0}}, "PBEsol against r²SCAN+rVV10": {"on_each_member's_sign": {"agree": 8, "disagree": 0}, "on_each_pair's_order": {"agree": 28, "disagree": 0}, "mean_difference": -0.36, "mean_absolute_difference_as_percent_of_the_mean_size": 18.3, "mean_absolute_difference_in_changes_between_members_as_percent_of_their_mean_size": 6.0}, "LDA against r²SCAN+rVV10": {"on_each_member's_sign": {"agree": 8, "disagree": 0}, "on_each_pair's_order": {"agree": 28, "disagree": 0}, "mean_difference": -0.319, "mean_absolute_difference_as_percent_of_the_mean_size": 16.2, "mean_absolute_difference_in_changes_between_members_as_percent_of_their_mean_size": 5.1}, "RPBE against r²SCAN+rVV10": {"on_each_member's_sign": {"agree": 8, "disagree": 0}, "on_each_pair's_order": {"agree": 28, "disagree": 0}, "mean_difference": -0.261, "mean_absolute_difference_as_percent_of_the_mean_size": 13.3, "mean_absolute_difference_in_changes_between_members_as_percent_of_their_mean_size": 7.8}, "TASK against r²SCAN+rVV10": {"on_each_member's_sign": {"agree": 4, "disagree": 0}, "on_each_pair's_order": {"agree": 6, "disagree": 0}, "mean_difference": 0.687, "mean_absolute_difference_as_percent_of_the_mean_size": 23.7, "mean_absolute_difference_in_changes_between_members_as_percent_of_their_mean_size": 24.6}}}, {"quantity": "the upward polarisation in the film's middle, as a share of the bulk's at the same strain, after relaxing from the upward state", "methods_and_checks": ["Each is a shorted, periodic stack at 0 K, relaxed in r²SCAN+rVV10 in VASP from one domain, with interfaces that the learned potential PET-MAD proposed. The other methods are single points on that structure. The electrodes are strained onto the film, by amounts and in cells that can differ between members. An alloy is one ordered arrangement. A stack with an electrode of pure Fe, Co or Ni has collinear spin, and any other has no spin, even if it's magnetic. The barriers' changes on switching also miss our mark. Eight are a mean of 0.7 eV (130%) from measured ones, which is worse than guessing no change. SrRuO₃'s screening length on BaTiO₃ is 2.1 and 3.4 times two measured ones. An electrode twice as thick moved two stacks' changes by 0.05 eV (14 and 10%). Faces of nearly the same energy can have very different barriers, and the search can miss a lower one. Between HfO₂, Hf₀.₅Zr₀.₅O₂ and ZrO₂ on one electrode, beyond the usual shift between those films, 30% of the barriers differed by over 0.25 eV (14% of their mean), and the worst by 2.5 eV, which can reverse the change on switching. So such a difference may come from the face that was found, and not from the film or electrode."], "members": [{"member": "AlN", "note": "Its cell has 25 Å², with an electrode strained by up to 3%. It has doubts on a distorted electrode.", "r²SCAN+rVV10": 1.0}, {"member": "Al₀.₆₇Sc₀.₃₃N", "note": "Its cell has 28 Å², with an electrode strained by up to 2%.", "r²SCAN+rVV10": 1.02}, {"member": "Al₀.₈₆B₀.₁₄N", "note": "Its cell has 56 Å², with an electrode strained by up to 4%. It has doubts on a distorted electrode.", "r²SCAN+rVV10": 1.0}, {"member": "Al₀.₈₆Sc₀.₁₄N", "note": "Its cell has 61 Å², with an electrode strained by up to 1%.", "r²SCAN+rVV10": 1.01}, {"member": "GaN", "note": "Its cell has 26 Å², with an electrode strained by up to 1%.", "r²SCAN+rVV10": 1.0}, {"member": "Ga₀.₆₇Sc₀.₃₃N", "note": "Its cell has 28 Å², with an electrode strained by up to 3%.", "r²SCAN+rVV10": 1.01}, {"member": "ZnO", "note": "Its cell has 27 Å², with an electrode strained by up to 0%. It has doubts on carriers that may spill into the film in r²SCAN+rVV10.", "r²SCAN+rVV10": 1.02}, {"member": "Zn₀.₆₇Mg₀.₃₃O", "note": "Its cell has 27 Å², with an electrode strained by up to 1%. It has doubts on a band edge that may pin a lower method.", "r²SCAN+rVV10": 1.02}]}, {"quantity": "the top electrode's electron barrier with the polarisation pointing away from it, less that with it pointing towards it, in eV", "methods_and_checks": ["Each is a shorted, periodic stack at 0 K, relaxed in r²SCAN+rVV10 in VASP from one domain, with interfaces that the learned potential PET-MAD proposed. The other methods are single points on that structure. The electrodes are strained onto the film, by amounts and in cells that can differ between members. An alloy is one ordered arrangement. A stack with an electrode of pure Fe, Co or Ni has collinear spin, and any other has no spin, even if it's magnetic. A barrier is the distance from the Fermi level to the film's band edge, extrapolated to its outermost cations along the straight line of the electrostatic potential at its middle's atoms, whose slope is the field. In a polar (001) fluorite that line is fitted with a tail from each face, which falls to 31% a plane, so its field is the one that the middle would have without the faces' distortions. A cubic electrode on a perovskite starts from one registry in both polarities, and otherwise each polarity has its own lowest interfaces. A change in their bonding can outweigh the imperfect screening, and reverse the sign. The barriers' changes on switching also miss our mark. Eight are a mean of 0.7 eV (130%) from measured ones, which is worse than guessing no change. SrRuO₃'s screening length on BaTiO₃ is 2.1 and 3.4 times two measured ones. An electrode twice as thick moved two stacks' changes by 0.05 eV (14 and 10%). Faces of nearly the same energy can have very different barriers, and the search can miss a lower one. Between HfO₂, Hf₀.₅Zr₀.₅O₂ and ZrO₂ on one electrode, beyond the usual shift between those films, 30% of the barriers differed by over 0.25 eV (14% of their mean), and the worst by 2.5 eV, which can reverse the change on switching. So such a difference may come from the face that was found, and not from the film or electrode."], "members": [{"member": "AlN", "note": "Its cell has 25 Å², with an electrode strained by up to 3%. It has doubts on a distorted electrode.", "r²SCAN+rVV10": 0.01, "PBEsol": 0.03, "LDA": 0.06, "RPBE": 0.02, "TASK": 0.0}, {"member": "Al₀.₆₇Sc₀.₃₃N", "note": "Its cell has 28 Å², with an electrode strained by up to 2%.", "r²SCAN+rVV10": -0.35, "PBEsol": -0.33, "LDA": -0.31, "RPBE": -0.33, "TASK": -0.37}, {"member": "Al₀.₈₆B₀.₁₄N", "note": "Its cell has 56 Å², with an electrode strained by up to 4%. It has doubts on a distorted electrode.", "r²SCAN+rVV10": 0.05, "PBEsol": 0.04, "LDA": 0.06, "RPBE": 0.03, "TASK": 0.04}, {"member": "Al₀.₈₆Sc₀.₁₄N", "note": "Its cell has 61 Å², with an electrode strained by up to 1%.", "r²SCAN+rVV10": -0.23, "PBEsol": -0.21, "LDA": -0.18, "RPBE": -0.21, "TASK": -0.25}, {"member": "GaN", "note": "Its cell has 26 Å², with an electrode strained by up to 1%.", "r²SCAN+rVV10": -0.11, "PBEsol": -0.08, "LDA": -0.06, "RPBE": -0.09}, {"member": "Ga₀.₆₇Sc₀.₃₃N", "note": "Its cell has 28 Å², with an electrode strained by up to 3%.", "r²SCAN+rVV10": -0.27, "PBEsol": -0.26, "LDA": -0.24, "RPBE": -0.25}, {"member": "ZnO", "note": "Its cell has 27 Å², with an electrode strained by up to 0%. It has doubts on carriers that may spill into the film in r²SCAN+rVV10.", "r²SCAN+rVV10": -0.63, "PBEsol": -0.59, "LDA": -0.58, "RPBE": -0.6}, {"member": "Zn₀.₆₇Mg₀.₃₃O", "note": "Its cell has 27 Å², with an electrode strained by up to 1%. It has doubts on a band edge that may pin a lower method.", "r²SCAN+rVV10": -0.58, "PBEsol": -0.56, "LDA": -0.54, "RPBE": -0.56}], "agreement": {"margin": 0.05, "all methods": {"on_each_member's_sign": {"agree": 6, "disagree": 0, "too_close_to_tell": 2}, "on_each_pair's_order": {"agree": 25, "disagree": 0, "too_close_to_tell": 3}}, "PBEsol against r²SCAN+rVV10": {"on_each_member's_sign": {"agree": 6, "disagree": 0, "too_close_to_tell": 2}, "on_each_pair's_order": {"agree": 25, "disagree": 0, "too_close_to_tell": 3}, "mean_difference": 0.0187, "mean_absolute_difference_as_percent_of_the_mean_size": 7.6, "mean_absolute_difference_in_changes_between_members_as_percent_of_their_mean_size": 5.3}, "LDA against r²SCAN+rVV10": {"on_each_member's_sign": {"agree": 6, "disagree": 0, "too_close_to_tell": 2}, "on_each_pair's_order": {"agree": 25, "disagree": 0, "too_close_to_tell": 3}, "mean_difference": 0.04, "mean_absolute_difference_as_percent_of_the_mean_size": 14.3, "mean_absolute_difference_in_changes_between_members_as_percent_of_their_mean_size": 5.0}, "RPBE against r²SCAN+rVV10": {"on_each_member's_sign": {"agree": 6, "disagree": 0, "too_close_to_tell": 2}, "on_each_pair's_order": {"agree": 25, "disagree": 0, "too_close_to_tell": 3}, "mean_difference": 0.015, "mean_absolute_difference_as_percent_of_the_mean_size": 7.2, "mean_absolute_difference_in_changes_between_members_as_percent_of_their_mean_size": 4.7}, "TASK against r²SCAN+rVV10": {"on_each_member's_sign": {"agree": 2, "disagree": 0, "too_close_to_tell": 2}, "on_each_pair's_order": {"agree": 5, "disagree": 0, "too_close_to_tell": 1}, "mean_difference": -0.015, "mean_absolute_difference_as_percent_of_the_mean_size": 9.4, "mean_absolute_difference_in_changes_between_members_as_percent_of_their_mean_size": 2.8}}}, {"quantity": "the top electrode's effective screening length, in Å", "methods_and_checks": ["Each is a shorted, periodic stack at 0 K, relaxed in r²SCAN+rVV10 in VASP from one domain, with interfaces that the learned potential PET-MAD proposed. The other methods are single points on that structure. The electrodes are strained onto the film, by amounts and in cells that can differ between members. An alloy is one ordered arrangement. A stack with an electrode of pure Fe, Co or Ni has collinear spin, and any other has no spin, even if it's magnetic. A barrier is the distance from the Fermi level to the film's band edge, extrapolated to its outermost cations along the straight line of the electrostatic potential at its middle's atoms, whose slope is the field. In a polar (001) fluorite that line is fitted with a tail from each face, which falls to 31% a plane, so its field is the one that the middle would have without the faces' distortions. The effective screening length is ε₀ times the barrier's change on switching, over the displacement field's. A cubic electrode on a perovskite starts from one registry in both polarities, and otherwise each polarity has its own lowest interfaces. A change in their bonding can outweigh the imperfect screening, and reverse the sign. The barriers' changes on switching also miss our mark. Eight are a mean of 0.7 eV (130%) from measured ones, which is worse than guessing no change. SrRuO₃'s screening length on BaTiO₃ is 2.1 and 3.4 times two measured ones. An electrode twice as thick moved two stacks' changes by 0.05 eV (14 and 10%). Faces of nearly the same energy can have very different barriers, and the search can miss a lower one. Between HfO₂, Hf₀.₅Zr₀.₅O₂ and ZrO₂ on one electrode, beyond the usual shift between those films, 30% of the barriers differed by over 0.25 eV (14% of their mean), and the worst by 2.5 eV, which can reverse the change on switching. So such a difference may come from the face that was found, and not from the film or electrode."], "members": [{"member": "AlN", "note": "Its cell has 25 Å², with an electrode strained by up to 3%. It has doubts on a distorted electrode.", "r²SCAN+rVV10": 0.0}, {"member": "Al₀.₆₇Sc₀.₃₃N", "note": "Its cell has 28 Å², with an electrode strained by up to 2%.", "r²SCAN+rVV10": -0.014}, {"member": "Al₀.₈₆B₀.₁₄N", "note": "Its cell has 56 Å², with an electrode strained by up to 4%. It has doubts on a distorted electrode.", "r²SCAN+rVV10": 0.001}, {"member": "Al₀.₈₆Sc₀.₁₄N", "note": "Its cell has 61 Å², with an electrode strained by up to 1%.", "r²SCAN+rVV10": -0.008}, {"member": "GaN", "note": "Its cell has 26 Å², with an electrode strained by up to 1%.", "r²SCAN+rVV10": -0.004}, {"member": "Ga₀.₆₇Sc₀.₃₃N", "note": "Its cell has 28 Å², with an electrode strained by up to 3%.", "r²SCAN+rVV10": -0.01}, {"member": "ZnO", "note": "Its cell has 27 Å², with an electrode strained by up to 0%. It has doubts on carriers that may spill into the film in r²SCAN+rVV10.", "r²SCAN+rVV10": -0.032}, {"member": "Zn₀.₆₇Mg₀.₃₃O", "note": "Its cell has 27 Å², with an electrode strained by up to 1%. It has doubts on a band edge that may pin a lower method.", "r²SCAN+rVV10": -0.03}]}, {"quantity": "the field along the polarisation, in MV/cm", "methods_and_checks": ["Each is a shorted, periodic stack at 0 K, relaxed in r²SCAN+rVV10 in VASP from one domain, with interfaces that the learned potential PET-MAD proposed. The other methods are single points on that structure. The electrodes are strained onto the film, by amounts and in cells that can differ between members. An alloy is one ordered arrangement. A stack with an electrode of pure Fe, Co or Ni has collinear spin, and any other has no spin, even if it's magnetic. A barrier is the distance from the Fermi level to the film's band edge, extrapolated to its outermost cations along the straight line of the electrostatic potential at its middle's atoms, whose slope is the field. In a polar (001) fluorite that line is fitted with a tail from each face, which falls to 31% a plane, so its field is the one that the middle would have without the faces' distortions. A cubic electrode on a perovskite starts from one registry in both polarities, and otherwise each polarity has its own lowest interfaces. A change in their bonding can outweigh the imperfect screening, and reverse the sign. The barriers' changes on switching also miss our mark. Eight are a mean of 0.7 eV (130%) from measured ones, which is worse than guessing no change. SrRuO₃'s screening length on BaTiO₃ is 2.1 and 3.4 times two measured ones. An electrode twice as thick moved two stacks' changes by 0.05 eV (14 and 10%). Faces of nearly the same energy can have very different barriers, and the search can miss a lower one. Between HfO₂, Hf₀.₅Zr₀.₅O₂ and ZrO₂ on one electrode, beyond the usual shift between those films, 30% of the barriers differed by over 0.25 eV (14% of their mean), and the worst by 2.5 eV, which can reverse the change on switching. So such a difference may come from the face that was found, and not from the film or electrode."], "members": [{"member": "AlN", "note": "Its cell has 25 Å², with an electrode strained by up to 3%. It has doubts on a distorted electrode.", "r²SCAN+rVV10": -0.07, "PBEsol": -0.16, "LDA": -0.32, "RPBE": -0.1, "TASK": 0.02}, {"member": "Al₀.₆₇Sc₀.₃₃N", "note": "Its cell has 28 Å², with an electrode strained by up to 2%.", "r²SCAN+rVV10": 2.01, "PBEsol": 1.91, "LDA": 1.77, "RPBE": 1.86, "TASK": 2.12}, {"member": "Al₀.₈₆B₀.₁₄N", "note": "Its cell has 56 Å², with an electrode strained by up to 4%. It has doubts on a distorted electrode.", "r²SCAN+rVV10": -0.27, "PBEsol": -0.24, "LDA": -0.36, "RPBE": -0.19, "TASK": -0.21}, {"member": "Al₀.₈₆Sc₀.₁₄N", "note": "Its cell has 61 Å², with an electrode strained by up to 1%.", "r²SCAN+rVV10": 1.31, "PBEsol": 1.19, "LDA": 1.05, "RPBE": 1.19, "TASK": 1.41}, {"member": "GaN", "note": "Its cell has 26 Å², with an electrode strained by up to 1%.", "r²SCAN+rVV10": 0.61, "PBEsol": 0.43, "LDA": 0.35, "RPBE": 0.49}, {"member": "Ga₀.₆₇Sc₀.₃₃N", "note": "Its cell has 28 Å², with an electrode strained by up to 3%.", "r²SCAN+rVV10": 1.49, "PBEsol": 1.41, "LDA": 1.33, "RPBE": 1.4}, {"member": "ZnO", "note": "Its cell has 27 Å², with an electrode strained by up to 0%. It has doubts on carriers that may spill into the film in r²SCAN+rVV10.", "r²SCAN+rVV10": 3.47, "PBEsol": 3.22, "LDA": 3.17, "RPBE": 3.28}, {"member": "Zn₀.₆₇Mg₀.₃₃O", "note": "Its cell has 27 Å², with an electrode strained by up to 1%. It has doubts on a band edge that may pin a lower method.", "r²SCAN+rVV10": 3.21, "PBEsol": 3.1, "LDA": 2.97, "RPBE": 3.1}], "agreement": {"margin": 0.3, "all methods": {"on_each_member's_sign": {"agree": 6, "disagree": 0, "too_close_to_tell": 2}, "on_each_pair's_order": {"agree": 25, "disagree": 0, "too_close_to_tell": 3}}, "PBEsol against r²SCAN+rVV10": {"on_each_member's_sign": {"agree": 6, "disagree": 0, "too_close_to_tell": 2}, "on_each_pair's_order": {"agree": 25, "disagree": 0, "too_close_to_tell": 3}, "mean_difference": -0.112, "mean_absolute_difference_as_percent_of_the_mean_size": 7.7, "mean_absolute_difference_in_changes_between_members_as_percent_of_their_mean_size": 5.5}, "LDA against r²SCAN+rVV10": {"on_each_member's_sign": {"agree": 6, "disagree": 0, "too_close_to_tell": 2}, "on_each_pair's_order": {"agree": 25, "disagree": 0, "too_close_to_tell": 3}, "mean_difference": -0.225, "mean_absolute_difference_as_percent_of_the_mean_size": 14.5, "mean_absolute_difference_in_changes_between_members_as_percent_of_their_mean_size": 4.3}, "RPBE against r²SCAN+rVV10": {"on_each_member's_sign": {"agree": 6, "disagree": 0, "too_close_to_tell": 2}, "on_each_pair's_order": {"agree": 25, "disagree": 0, "too_close_to_tell": 3}, "mean_difference": -0.0913, "mean_absolute_difference_as_percent_of_the_mean_size": 7.2, "mean_absolute_difference_in_changes_between_members_as_percent_of_their_mean_size": 5.5}, "TASK against r²SCAN+rVV10": {"on_each_member's_sign": {"agree": 2, "disagree": 0, "too_close_to_tell": 2}, "on_each_pair's_order": {"agree": 5, "disagree": 0, "too_close_to_tell": 1}, "mean_difference": 0.09, "mean_absolute_difference_as_percent_of_the_mean_size": 9.8, "mean_absolute_difference_in_changes_between_members_as_percent_of_their_mean_size": 1.9}}}, {"quantity": "the electron barrier with the polarisation pointing away from the electrode, where HSE06 was also run in the whole stack, in eV", "methods_and_checks": ["Each is a shorted, periodic stack at 0 K, relaxed in r²SCAN+rVV10 in VASP from one domain, with interfaces that the learned potential PET-MAD proposed. The other methods are single points on that structure. The electrodes are strained onto the film, by amounts and in cells that can differ between members. An alloy is one ordered arrangement. A stack with an electrode of pure Fe, Co or Ni has collinear spin, and any other has no spin, even if it's magnetic. A barrier is the distance from the Fermi level to the film's band edge, extrapolated to its outermost cations along the straight line of the electrostatic potential at its middle's atoms, whose slope is the field. In a polar (001) fluorite that line is fitted with a tail from each face, which falls to 31% a plane, so its field is the one that the middle would have without the faces' distortions. The values with HSE06's edges are r²SCAN+rVV10's, moved by HSE06's shift of the edge in the film's bulk, so for one bulk their changes are r²SCAN+rVV10's own. These ideal interfaces miss our marks against measured ones, which are rough, oxidised and full of defects. Our 52 barriers with HSE06's edges are a mean of 0.6 eV (28%) off, counting three that we couldn't calculate as wholly wrong, and their changes between electrodes 0.47 eV (94%), with 71% of signs right. In GaN the Fermi level always came out too near the valence band, by up to 1.2 eV. In our own tests, HSE06 in the whole stack differed from its edges alone by a mean of 0.15 eV, and by up to 0.7 (25%). An electrode twice as thick moved two stacks' barriers by up to 0.07 eV (3%), and Quantum ESPRESSO matched VASP's PBEsol barriers to a mean of 0.01 eV (under 1%). Faces of nearly the same energy can have very different barriers, and the search can miss a lower one. Between HfO₂, Hf₀.₅Zr₀.₅O₂ and ZrO₂ on one electrode, beyond the usual shift between those films, 30% of the barriers differed by over 0.25 eV (14% of their mean), and the worst by 2.5 eV, which can reverse the change on switching. So such a difference may come from the face that was found, and not from the film or electrode."], "members": [{"member": "AlN", "note": "Its cell has 25 Å², with an electrode strained by up to 3%. It has doubts on a distorted electrode.", "HSE06's edges on r²SCAN+rVV10's line-up": 3.57, "HSE06 in the whole stack": 3.88}, {"member": "Al₀.₆₇Sc₀.₃₃N", "note": "Its cell has 28 Å², with an electrode strained by up to 2%.", "HSE06's edges on r²SCAN+rVV10's line-up": 2.21, "HSE06 in the whole stack": 2.46}, {"member": "GaN", "note": "Its cell has 26 Å², with an electrode strained by up to 1%.", "HSE06's edges on r²SCAN+rVV10's line-up": 1.78, "HSE06 in the whole stack": 1.95}, {"member": "ZnO", "note": "Its cell has 27 Å², with an electrode strained by up to 0%. It has doubts on carriers that may spill into the film in r²SCAN+rVV10.", "HSE06's edges on r²SCAN+rVV10's line-up": 0.33, "HSE06 in the whole stack": 0.47}], "agreement": {"margin": 0.05, "HSE06 in the whole stack against HSE06's edges on r²SCAN+rVV10's line-up": {"on_each_member's_sign": {"agree": 4, "disagree": 0}, "on_each_pair's_order": {"agree": 6, "disagree": 0}, "mean_difference": 0.217, "mean_absolute_difference_as_percent_of_the_mean_size": 11.0, "mean_absolute_difference_in_changes_between_members_as_percent_of_their_mean_size": 5.8}}}, {"quantity": "the electron barrier with the polarisation pointing towards the electrode, where HSE06 was also run in the whole stack, in eV", "methods_and_checks": ["Each is a shorted, periodic stack at 0 K, relaxed in r²SCAN+rVV10 in VASP from one domain, with interfaces that the learned potential PET-MAD proposed. The other methods are single points on that structure. The electrodes are strained onto the film, by amounts and in cells that can differ between members. An alloy is one ordered arrangement. A stack with an electrode of pure Fe, Co or Ni has collinear spin, and any other has no spin, even if it's magnetic. A barrier is the distance from the Fermi level to the film's band edge, extrapolated to its outermost cations along the straight line of the electrostatic potential at its middle's atoms, whose slope is the field. In a polar (001) fluorite that line is fitted with a tail from each face, which falls to 31% a plane, so its field is the one that the middle would have without the faces' distortions. The values with HSE06's edges are r²SCAN+rVV10's, moved by HSE06's shift of the edge in the film's bulk, so for one bulk their changes are r²SCAN+rVV10's own. These ideal interfaces miss our marks against measured ones, which are rough, oxidised and full of defects. Our 52 barriers with HSE06's edges are a mean of 0.6 eV (28%) off, counting three that we couldn't calculate as wholly wrong, and their changes between electrodes 0.47 eV (94%), with 71% of signs right. In GaN the Fermi level always came out too near the valence band, by up to 1.2 eV. In our own tests, HSE06 in the whole stack differed from its edges alone by a mean of 0.15 eV, and by up to 0.7 (25%). An electrode twice as thick moved two stacks' barriers by up to 0.07 eV (3%), and Quantum ESPRESSO matched VASP's PBEsol barriers to a mean of 0.01 eV (under 1%). Faces of nearly the same energy can have very different barriers, and the search can miss a lower one. Between HfO₂, Hf₀.₅Zr₀.₅O₂ and ZrO₂ on one electrode, beyond the usual shift between those films, 30% of the barriers differed by over 0.25 eV (14% of their mean), and the worst by 2.5 eV, which can reverse the change on switching. So such a difference may come from the face that was found, and not from the film or electrode."], "members": [{"member": "AlN", "note": "Its cell has 25 Å², with an electrode strained by up to 3%. It has doubts on a distorted electrode.", "HSE06's edges on r²SCAN+rVV10's line-up": 3.56, "HSE06 in the whole stack": 3.77}, {"member": "Al₀.₆₇Sc₀.₃₃N", "note": "Its cell has 28 Å², with an electrode strained by up to 2%.", "HSE06's edges on r²SCAN+rVV10's line-up": 2.56, "HSE06 in the whole stack": 2.73}, {"member": "GaN", "note": "Its cell has 26 Å², with an electrode strained by up to 1%.", "HSE06's edges on r²SCAN+rVV10's line-up": 1.89, "HSE06 in the whole stack": 2.02}, {"member": "ZnO", "note": "Its cell has 27 Å², with an electrode strained by up to 0%. It has doubts on carriers that may spill into the film in r²SCAN+rVV10.", "HSE06's edges on r²SCAN+rVV10's line-up": 0.97, "HSE06 in the whole stack": 1.22}], "agreement": {"margin": 0.05, "HSE06 in the whole stack against HSE06's edges on r²SCAN+rVV10's line-up": {"on_each_member's_sign": {"agree": 4, "disagree": 0}, "on_each_pair's_order": {"agree": 6, "disagree": 0}, "mean_difference": 0.19, "mean_absolute_difference_as_percent_of_the_mean_size": 8.5, "mean_absolute_difference_in_changes_between_members_as_percent_of_their_mean_size": 4.7}}}]}